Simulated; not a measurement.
{"material": "amorphous In₄₁Sn₃₂Zn₂₇ oxide", "nominal_atomic_percent": {"In": 16.24, "O": 60.4, "Sn": 12.67, "Zn": 10.69}, "how_its_cells_were_made": "The learned potential PET-MAD-S 1.6 cooled 6 melts of about 98 atoms (starting temperature 3500 to 3800 K) at 77 to 85 K/ps, with its pressure corrected to DFT's, to 45% of their starting temperature, and then to 300 K in a few ps. VASP, in r²SCAN+rVV10 without spin, then relaxed each glass's atoms and volume at 0 K. Springs kept the hot anions from pairing. So fast a quench leaves more disorder than a real glass has, and the composition may really crystallise or unmix.", "cell": "Number 1 of 6. One cell's values scatter about the glass's.", "atoms_in_the_cell": {"In": 16, "O": 61, "Sn": 13, "Zn": 11}, "structure": {"method": "A learned potential's quench, last relaxed in r²SCAN+rVV10 by our DFT code.", "cubic_cell_side_angstrom": 10.88, "positions_angstrom": {"In": [[2.56, 2.87, 6.29], [3.4, 9.4, 7.0], [1.61, 10.75, 9.96], [8.41, 10.73, 9.29], [10.41, 5.31, 0.72], [6.65, 9.9, 6.81], [0.77, 10.71, 4.35], [10.19, 5.02, 8.29], [4.82, 6.37, 10.79], [8.53, 10.39, 4.27], [10.45, 7.4, 3.31], [2.14, 7.58, 0.88], [4.02, 0.35, 4.0], [8.07, 5.17, 5.45], [4.43, 3.21, 1.58], [7.56, 6.73, 8.78]], "O": [[2.08, 0.6, 2.94], [4.18, 4.53, 6.5], [4.16, 1.91, 5.35], [5.75, 6.3, 7.82], [5.99, 4.71, 1.05], [9.59, 3.86, 4.78], [0.14, 7.95, 8.1], [4.57, 9.3, 3.18], [5.16, 8.5, 5.96], [6.44, 10.65, 10.39], [1.44, 8.33, 2.67], [2.37, 2.63, 8.33], [5.66, 2.21, 0.12], [0.92, 1.49, 5.79], [1.34, 5.95, 10.6], [10.16, 9.69, 3.12], [3.58, 6.2, 1.66], [9.01, 9.41, 10.81], [10.79, 3.04, 2.43], [5.08, 1.37, 2.53], [6.64, 7.41, 10.53], [7.93, 1.79, 1.56], [3.48, 0.37, 10.66], [10.87, 7.13, 5.32], [2.69, 3.26, 2.86], [8.08, 8.49, 5.11], [1.34, 5.3, 7.93], [8.86, 6.22, 7.07], [4.08, 4.78, 9.57], [4.8, 4.5, 3.44], [5.58, 2.27, 8.25], [6.44, 7.38, 2.34], [6.82, 3.82, 6.51], [4.99, 10.35, 7.97], [6.45, 10.51, 4.76], [9.56, 7.28, 1.42], [1.83, 4.53, 5.08], [8.66, 4.28, 1.33], [8.49, 6.0, 3.58], [2.62, 3.06, 0.34], [0.84, 8.99, 10.84], [3.39, 7.74, 10.08], [7.11, 3.59, 3.74], [6.15, 6.4, 4.8], [2.02, 10.43, 8.0], [2.62, 9.92, 5.11], [10.48, 0.33, 8.96], [2.95, 7.34, 7.11], [0.81, 5.67, 2.62], [9.4, 6.26, 9.81], [8.13, 8.72, 7.98], [7.93, 0.54, 7.37], [9.33, 1.36, 4.25], [8.28, 2.03, 9.71], [7.09, 4.57, 9.32], [7.34, 9.82, 2.27], [0.44, 0.84, 0.58], [0.06, 3.79, 10.04], [10.25, 9.98, 5.89], [9.63, 3.13, 7.58], [3.24, 6.73, 4.59]], "Sn": [[2.1, 4.16, 9.59], [6.41, 0.52, 1.37], [2.87, 5.23, 3.3], [4.9, 0.85, 9.44], [4.59, 6.52, 6.16], [9.67, 8.15, 6.61], [7.39, 3.37, 0.04], [6.17, 8.5, 4.1], [1.49, 2.07, 1.72], [5.43, 4.26, 8.1], [7.81, 8.21, 1.06], [6.61, 5.42, 2.91], [8.85, 2.89, 3.0]], "Zn": [[7.69, 2.42, 7.69], [10.04, 2.32, 5.89], [1.55, 6.25, 6.11], [10.6, 9.99, 1.26], [0.39, 0.15, 7.22], [0.31, 4.31, 3.93], [5.48, 3.25, 5.0], [1.93, 7.15, 8.82], [10.27, 8.08, 9.88], [2.94, 8.46, 3.78], [10.24, 2.17, 9.38]]}}, "density": {"method": "The volume that VASP's r²SCAN+rVV10 gave after the learned potential's quench.", "known_error": "It was 4% from the measured density (root mean square) in 45 oxide glasses and dense films.", "g_per_cm3": 6.54}, "thermal_conductivity": {"method": "Calculated by the harmonic theory of Allen and Feldman, in r²SCAN+rVV10 without spin, by our plane-wave PAW DFT code. That relaxed the cell's atoms again at its volume, to 0.003 eV/Å, and found its force constants by perturbation theory, at 500 eV and Γ. They were interpolated to 4×4×4 wavevectors, with the long-ranged forces of the Born charges. A mode's diffusivity sums its couplings to the others by the heat flux, and we gave that sum's delta function a Gaussian's standard deviation of 1 meV, which is four spacings of the lower half of the modes. The modes have Bose–Einstein statistics, and the structure is frozen at every temperature. Anharmonicity, the long free paths of sound waves, any electrons' heat and a film's interfaces are left out.", "known_error": "It usually reads low, and it failed its check on films. For about 55 bulk oxide glasses at room temperature, it gave a median 0.8 of the measured value, and 0.65 to 1.1 for eight in ten. About a quarter of those were measured as diffusivities, which we multiplied by our own heat capacities. For 19 oxide and nitride films the median was 0.8 too, but that range was 0.5 to 1.6, and it predicted the changes between one laboratory's films no better than assuming none. In–Zn and In–Ga–Zn oxides read 0.45 to 0.75, and no oxide of Hf or Zr could be checked. Other temperatures are nearly unchecked, and the cold values can be much lower still, as Si₃N₄'s was at 100 K.", "at_300_k_w_per_m_k": 0.81, "along_x_y_and_z_at_300_k_w_per_m_k": [0.813, 0.766, 0.852], "by_temperature_w_per_m_k": {"100 K": 0.455, "150 K": 0.597, "200 K": 0.696, "250 K": 0.763, "300 K": 0.81, "400 K": 0.867, "500 K": 0.898, "600 K": 0.916}}, "dielectric_response": {"method": "Perturbation theory in r²SCAN+rVV10 by our DFT code, on a shifted 2×2×2 mesh, with the ions' part from the harmonic modes at Γ. One soft mode can dominate that part in a cell.", "known_error": "These weren't themselves checked against measurements. In 356 oxide cells both constants were a median 2% above those of a method in VASP, whose static constant erred by about 25% against measured oxides. That one was 1.6 to 1.8 times too high for five of nine films with much La or Zr, and only 0.4 to 0.6 of the four highest measured constants, those of Nb₂O₅, SrTa₂O₆, LaLuO₃ and a bismuth borate.", "electronic_dielectric_constant": 4.39, "static_dielectric_constant": 15.7, "mean_born_charges_e": {"In": 3.29, "O": -2.11, "Sn": 4.04, "Zn": 2.16}}, "run_times": ["r²SCAN+rVV10 relaxation, perturbation theory with a field and Allen–Feldman sums in our DFT code (101 atoms): 793 s on 16 vCPUs (AMD EPYC)."]}